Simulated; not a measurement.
{"material": "La₂Ni₃ on AlGaN₂(10-10)", "family": "contacts to nitride semiconductors", "design": {"semiconductor": "AlGaN2", "face": "(10-10)", "contact": "La2Ni3"}, "name": "La₂Ni₃ on AlGaN₂(10-10)", "semiconductor": "AlGaN2", "semiconductor_face": "(10-10)", "contact": "La2Ni3", "contact_structure": "relaxed from COD 1540869", "contact_space_group": "Cmce", "spin": "none, so any magnetic order is left out", "terminating_element": null, "segregated_element": null, "method": "Periodic cells of alternating semiconductor and contact, each with two interfaces and its own orientation of the contact, which takes the strain. The learned potential PET-MAD chose each cell's endings and arrangement. Our DFT code then relaxed all but the semiconductor's middle in r²SCAN (PAW, 480 eV). A barrier joins r²SCAN's Fermi level to the bulk's HSE06 band edges through the electrostatic potential in that middle, with spin–orbit coupling in the valence edge. It is the named face's, and the interface energy is the mean of that face's and the opposite one's. The interface energy is against the bulk semiconductor and the strained contact, whose strain energy is the learned potential's, at the chemical potentials given, which are in the middle of any range that is left free, and against the pure element for any added atoms. That with no reservoir has each cell at the potentials that favour it least, of those that the two crystals allow with the difference between the two mixed elements held as given. A relaxation has settled once its forces are under 0.12 eV/Å and the next step promises under 0.03 eV, or once they are under 0.35 eV/Å and two steps have gained under 0.03 eV.", "check_against_measurements": {"summary": "This method failed its comparison with measurements on such contacts. Against published electron barriers of 13 contacts on GaN and AlN, it was 1.16 eV off (root mean square), though studies of n-type and p-type layers differ by more than that among themselves. Within one study, the difference between two contacts was 1.00 eV off, which is worse than the 0.42 eV of predicting none. AlGaN₂, BN, most compounds and interface energies are unchecked. That comparison came before the search was made to favour stoichiometric faces, and a rerun of most of its cases was still worse than predicting none. The calculated gaps of GaN and AlN are 3.15 and 5.61 eV, against a measured 3.43 (Liu et al., MRS Proceedings) and 6.02 (Physical Review B 82, 075208, 2010). So these values are this method's, and aren't known to be a real contact's.", "properties": {}}, "notes": ["this face is nonpolar, but the ordered crystal's two sides differ, so the barrier is one side's, and is rough, as the potential's slope in the semiconductor's middle is followed in a straight line to the face", "every interface is clean and at 0 K; the search lets the outer 3 to 4 Å of each crystal mix, which for a reactive metal can take up most or all of the contact, as that may be only 11 Å thick", "the search is short and can miss the lowest arrangement, and the barriers have no image lowering or band bending", "the k-mesh is shifted to leave out the zone's centre, so states at a band's very edge aren't sampled; a negative barrier means that the Fermi level lies in the band, and its size is rough", "VASP supplied the band edges' small steps from the k-mesh to the true extrema, and the spin–orbit shift", "the two mixed elements' chemical potentials differ as the energies of formation of AlN and GaN do, or as nearly as the contact allows", "in choosing the cells, any more or less N than a stoichiometric face has was priced at whichever end of the semiconductor's range of chemical potentials favours it least", "AlGaN₂ is an ordered crystal, which stands for the alloy with equal parts"], "caution": "Some of these results are doubtful; see the notes after them.", "electron_barrier_eV": 2.33, "hole_barrier_eV": 1.86, "hse06_band_gap_eV": 4.18, "interface_energy_J_per_m2": 0.32, "interface_energy_with_no_reservoir_J_per_m2": 0.61, "values_are": "means over the cells", "cells_without_a_result": 0, "barrier_standard_error_eV": 0.27, "barrier_standard_error_is": "from the 0.27 eV by which such a contact's cells usually scatter", "chemical_potentials_against_the_elements_eV": {"Al": -2.6, "Ga": -0.65, "N": -0.65, "La": -0.34, "Ni": -0.23}, "cells": [{"contact_face": "(001)", "contact_strains_percent": [2.8, -2.1], "area_angstrom2": 48.1, "formula": "Al24Ga25La20N50Ni25", "electron_barrier_eV": 2.33, "hole_barrier_eV": 1.86, "interface_energy_J_per_m2": 0.32, "rough_electron_barrier_at_the_opposite_face_eV": 1.64, "k_mesh": [6, 4, 1], "largest_force_eV_per_angstrom": 0.079, "relaxation_settled": true, "thickest_mixed_layer_angstrom": 2.1, "contact_atoms": 45, "contact_atoms_over_3.6_angstrom_from_the_semiconductors": 31, "structure_from_the_learned_potential": {"lattice_angstrom": [[0.0, 5.098, 0.0], [-9.436, 0.0, 0.0], [4.321, 0.217, 41.594]], "species": ["Ni", "Ni", "Ni", "Ni", "La", "La", "Ga", "Ni", "Ga", "N", "La", "La", "N", "Al", "N", "Al", "N", "N", "Al", "N", "N", "Ga", "N", "Ga", "Ga", "Al", "N", "Al", "N", "Al", "N", "Ga", "N", "Ga", "N", "Ga", "N", "Al", "N", "Al", "N", "Al", "N", "Ga", "N", "Ga", "N", "Ga", "N", "Al", "N", "Al", "N", "Al", "N", "Ga", "N", "Ga", "N", "Ga", "N", "Al", "N", "Al", "N", "Al", "N", "Ga", "N", "Ga", "N", "Ga", "N", "Al", "N", "Al", "N", "Al", "N", "Ga", "N", "Ga", "N", "Ga", "N", "Al", "Al", "Al", "N", "N", "N", "N", "Ga", "N", "Ga", "N", "Ga", "Al", "N", "Al", "N", "Al", "N", "N", "Ga", "N", "Ga", "N", "La", "La", "Ni", "La", "Ni", "La", "Ni", "Ni", "Ni", "Ni", "La", "La", "Ni", "Ni", "La", "La", "Ni", "Ni", "Ni", "Ni", "La", "La", "Ni", "Ni", "La", "La", "Ni", "Ni", "Ni", "Ni", "La", "La", "Ni", "Ni", "La", "La"], "cartesian_positions_angstrom": [[-8.927, 3.723, -14.384], [-4.11, 1.192, -14.337], [-8.942, 1.287, -14.371], [-4.117, 3.762, -14.298], [-6.254, 2.555, -13.208], [-1.79, 5.14, -12.786], [-8.016, 5.031, -12.702], [-4.846, 5.035, -12.364], [-6.724, 0.426, -10.735], [-1.522, 0.69, -10.595], [-3.568, 2.423, -10.582], [-9.22, 2.432, -10.56], [-4.817, 0.345, -10.493], [-1.577, 5.123, -8.788], [-1.571, 3.21, -8.778], [-4.732, 5.016, -8.628], [-7.922, 3.168, -8.626], [-4.68, 3.145, -8.622], [-7.851, 5.017, -8.466], [-3.132, 0.582, -7.792], [-0.027, 0.597, -7.761], [-6.294, 2.514, -7.775], [-6.266, 0.551, -7.684], [-3.101, 2.557, -7.667], [-0.056, 2.571, -7.652], [-6.28, -0.013, -5.871], [-6.294, 3.192, -5.928], [-3.142, 0.02, -5.922], [-3.133, 3.222, -5.894], [-9.447, 0.022, -5.893], [-9.448, 3.229, -5.885], [-7.864, 2.55, -4.994], [-7.864, 0.584, -4.994], [-4.718, 2.55, -4.994], [-4.718, 0.584, -4.994], [-1.573, 2.55, -4.994], [-1.573, 0.584, -4.994], [-4.718, 0.012, -3.178], [-4.718, 3.217, -3.178], [-1.573, 0.012, -3.178], [-1.573, 3.217, -3.178], [-7.864, 0.012, -3.178], [-7.864, 3.217, -3.178], [-6.291, 2.55, -2.27], [-6.291, 0.584, -2.27], [-3.145, 2.55, -2.27], [-3.145, 0.584, -2.27], [-9.436, 2.55, -2.27], [-9.436, 0.584, -2.27], [-3.145, 0.012, -0.454], [-3.145, 3.217, -0.454], [-9.436, 0.012, -0.454], [-9.436, 3.217, -0.454], [-6.291, 0.012, -0.454], [-6.291, 3.217, -0.454], [-4.718, 2.55, 0.454], [-4.718, 0.584, 0.454], [-1.573, 2.55, 0.454], [-1.573, 0.584, 0.454], [-7.864, 2.55, 0.454], [-7.864, 0.584, 0.454], [-1.573, 0.012, 2.27], [-1.573, 3.217, 2.27], [-7.864, 0.012, 2.27], [-7.864, 3.217, 2.27], [-4.718, 0.012, 2.27], [-4.718, 3.217, 2.27], [-3.145, 2.55, 3.178], [-3.145, 0.584, 3.178], [-9.436, 2.55, 3.178], [-9.436, 0.584, 3.178], [-6.291, 2.55, 3.178], [-6.291, 0.584, 3.178], [-9.436, 0.012, 4.994], [-9.436, 3.217, 4.994], [-6.291, 0.012, 4.994], [-6.291, 3.217, 4.994], [-3.145, 0.012, 4.994], [-3.145, 3.217, 4.994], [-1.577, 2.554, 5.914], [-1.577, 0.585, 5.913], [-7.864, 2.553, 5.895], [-7.87, 0.59, 5.894], [-4.714, 2.553, 5.897], [-4.708, 0.591, 5.89], [-4.685, 5.112, 7.687], [-7.883, 5.118, 7.701], [-1.582, 5.109, 7.728], [-7.869, 3.223, 7.714], [-4.698, 3.221, 7.716], [-1.592, 3.213, 7.749], [-6.268, 0.613, 8.525], [-6.281, 2.573, 8.597], [-0.026, 0.593, 8.629], [-0.004, 2.552, 8.63], [-3.14, 0.585, 8.675], [-3.156, 2.553, 8.69], [-6.231, 5.133, 10.271], [-9.371, 3.235, 10.424], [0.003, 5.114, 10.447], [-6.273, 3.256, 10.439], [-3.178, 5.087, 10.479], [-3.253, 3.203, 10.508], [-7.808, 0.634, 11.14], [-7.829, 2.556, 11.329], [-4.771, 0.569, 11.386], [-4.8, 2.582, 11.532], [-1.583, 0.326, 11.591], [-1.539, 2.786, 12.036], [-6.867, 5.14, 13.17], [-0.923, 0.186, 13.561], [-3.684, 0.309, 13.691], [-5.36, 2.77, 13.929], [-8.75, 2.664, 14.72], [-1.466, 4.025, 15.577], [-1.493, 1.401, 15.611], [-6.228, 1.414, 15.719], [-6.267, 4.05, 15.775], [-8.685, 0.149, 16.971], [-3.858, 2.783, 16.577], [-0.72, 2.727, 17.584], [-5.357, 0.21, 17.615], [-2.218, 0.205, 18.312], [-6.822, 2.723, 18.318], [-9.29, 3.998, 19.518], [-4.538, 1.499, 19.512], [-9.291, 1.468, 19.519], [-4.542, 4.008, 19.51], [-6.852, 0.192, 20.706], [-2.152, 2.749, 20.69], [-0.668, 0.187, 21.446], [-5.371, 2.745, 21.457], [-3.891, 0.198, 22.185], [-8.603, 2.743, 22.195], [-1.477, 1.469, 23.378], [-6.215, 4.025, 23.381], [-1.478, 4.003, 23.386], [-6.215, 1.478, 23.389], [-8.604, 0.196, 24.598], [-3.918, 2.744, 24.548], [-0.649, 2.729, 25.323], [-5.411, 0.197, 25.323], [-2.136, 0.195, 26.02], [-6.899, 2.774, 26.102]]}, "structure_relaxed_in_r2scan": {"lattice_angstrom": [[0.0, 5.098, 0.0], [-9.436, 0.0, 0.0], [4.416, 0.186, 41.839]], "species": ["Ni", "Ni", "Ni", "Ni", "La", "La", "Ga", "Ni", "Ga", "N", "La", "La", "N", "Al", "N", "Al", "N", "N", "Al", "N", "N", "Ga", "N", "Ga", "Ga", "Al", "N", "Al", "N", "Al", "N", "Ga", "N", "Ga", "N", "Ga", "N", "Al", "N", "Al", "N", "Al", "N", "Ga", "N", "Ga", "N", "Ga", "N", "Al", "N", "Al", "N", "Al", "N", "Ga", "N", "Ga", "N", "Ga", "N", "Al", "N", "Al", "N", "Al", "N", "Ga", "N", "Ga", "N", "Ga", "N", "Al", "N", "Al", "N", "Al", "N", "Ga", "N", "Ga", "N", "Ga", "N", "Al", "Al", "Al", "N", "N", "N", "N", "Ga", "N", "Ga", "N", "Ga", "Al", "N", "Al", "N", "Al", "N", "N", "Ga", "N", "Ga", "N", "La", "La", "Ni", "La", "Ni", "La", "Ni", "Ni", "Ni", "Ni", "La", "La", "Ni", "Ni", "La", "La", "Ni", "Ni", "Ni", "Ni", "La", "La", "Ni", "Ni", "La", "La", "Ni", "Ni", "Ni", "Ni", "La", "La", "Ni", "Ni", "La", "La"], "cartesian_positions_angstrom": [[-8.979, 3.779, -14.424], [-4.218, 1.216, -14.383], [-8.978, 1.257, -14.456], [-4.188, 3.717, -14.304], [-6.384, 2.583, -13.258], [-1.863, 5.218, -12.751], [-8.128, 5.076, -12.681], [-4.836, 5.064, -12.363], [-6.716, 0.43, -10.81], [-1.497, 0.703, -10.564], [-3.62, 2.448, -10.604], [-9.246, 2.468, -10.593], [-4.798, 0.378, -10.483], [-1.57, 5.128, -8.775], [-1.572, 3.218, -8.745], [-4.729, 5.03, -8.635], [-7.927, 3.175, -8.619], [-4.679, 3.159, -8.606], [-7.828, 5.029, -8.506], [-3.13, 0.588, -7.774], [-0.008, 0.597, -7.752], [-6.298, 2.519, -7.782], [-6.262, 0.556, -7.677], [-3.096, 2.559, -7.673], [-0.053, 2.571, -7.657], [-6.281, -0.011, -5.88], [-6.294, 3.193, -5.918], [-3.142, 0.019, -5.929], [-3.134, 3.221, -5.885], [-9.444, 0.021, -5.906], [-9.448, 3.227, -5.875], [-7.864, 2.55, -4.994], [-7.864, 0.584, -4.994], [-4.718, 2.55, -4.994], [-4.718, 0.584, -4.994], [-1.573, 2.55, -4.994], [-1.573, 0.584, -4.994], [-4.718, 0.012, -3.178], [-4.718, 3.217, -3.178], [-1.573, 0.012, -3.178], [-1.573, 3.217, -3.178], [-7.864, 0.012, -3.178], [-7.864, 3.217, -3.178], [-6.291, 2.55, -2.27], [-6.291, 0.584, -2.27], [-3.145, 2.55, -2.27], [-3.145, 0.584, -2.27], [-9.436, 2.55, -2.27], [-9.436, 0.584, -2.27], [-3.145, 0.012, -0.454], [-3.145, 3.217, -0.454], [-9.436, 0.012, -0.454], [-9.436, 3.217, -0.454], [-6.291, 0.012, -0.454], [-6.291, 3.217, -0.454], [-4.718, 2.55, 0.454], [-4.718, 0.584, 0.454], [-1.573, 2.55, 0.454], [-1.573, 0.584, 0.454], [-7.864, 2.55, 0.454], [-7.864, 0.584, 0.454], [-1.573, 0.012, 2.27], [-1.573, 3.217, 2.27], [-7.864, 0.012, 2.27], [-7.864, 3.217, 2.27], [-4.718, 0.012, 2.27], [-4.718, 3.217, 2.27], [-3.145, 2.55, 3.178], [-3.145, 0.584, 3.178], [-9.436, 2.55, 3.178], [-9.436, 0.584, 3.178], [-6.291, 2.55, 3.178], [-6.291, 0.584, 3.178], [-9.436, 0.012, 4.994], [-9.436, 3.217, 4.994], [-6.291, 0.012, 4.994], [-6.291, 3.217, 4.994], [-3.145, 0.012, 4.994], [-3.145, 3.217, 4.994], [-1.577, 2.552, 5.916], [-1.577, 0.587, 5.901], [-7.863, 2.551, 5.9], [-7.868, 0.591, 5.887], [-4.716, 2.553, 5.902], [-4.709, 0.592, 5.881], [-4.691, 5.111, 7.683], [-7.881, 5.113, 7.7], [-1.579, 5.107, 7.72], [-7.865, 3.219, 7.706], [-4.711, 3.22, 7.71], [-1.591, 3.214, 7.735], [-6.268, 0.612, 8.52], [-6.29, 2.568, 8.62], [-0.022, 0.591, 8.608], [-0.003, 2.548, 8.634], [-3.141, 0.591, 8.644], [-3.16, 2.556, 8.677], [-6.234, 5.128, 10.276], [-9.366, 3.228, 10.403], [0.012, 5.106, 10.43], [-6.284, 3.252, 10.446], [-3.17, 5.099, 10.449], [-3.264, 3.218, 10.478], [-7.804, 0.63, 11.125], [-7.848, 2.572, 11.408], [-4.76, 0.579, 11.372], [-4.802, 2.59, 11.521], [-1.582, 0.346, 11.529], [-1.551, 2.8, 12.004], [-6.928, 5.131, 13.156], [-0.962, 0.219, 13.468], [-3.719, 0.296, 13.644], [-5.35, 2.78, 13.926], [-8.735, 2.64, 14.745], [-1.419, 4.048, 15.485], [-1.468, 1.399, 15.538], [-6.212, 1.419, 15.723], [-6.257, 4.052, 15.778], [-8.668, 0.141, 17.06], [-3.853, 2.811, 16.508], [-0.727, 2.743, 17.577], [-5.366, 0.22, 17.636], [-2.276, 0.232, 18.219], [-6.73, 2.724, 18.39], [-9.291, 3.984, 19.562], [-4.527, 1.495, 19.572], [-9.299, 1.46, 19.554], [-4.533, 4.024, 19.573], [-6.85, 0.186, 20.83], [-2.129, 2.774, 20.682], [-0.666, 0.192, 21.51], [-5.386, 2.748, 21.554], [-3.884, 0.214, 22.261], [-8.642, 2.734, 22.333], [-1.472, 1.469, 23.459], [-6.228, 4.036, 23.503], [-1.465, 4.011, 23.475], [-6.221, 1.474, 23.52], [-8.575, 0.199, 24.823], [-3.965, 2.763, 24.702], [-0.662, 2.736, 25.468], [-5.398, 0.202, 25.467], [-2.08, 0.192, 26.162], [-6.859, 2.8, 26.364]]}}], "notes_on_the_results": {"notes": ["in its cell the two crystals have mixed, so the interface isn't abrupt: the barrier there is that of the mixed layer found, and not of the contact's own crystal and face, and the interface energy includes the heat of that reaction, as far as this thin cell and short search let it go", "the search could add or remove atoms at the chemical potentials given, as if from a reservoir, and the interface energy includes what that gained; had the two crystals been their only source, with pure elements left over or the alloy's proportions shifted, the same cells would give 0.61 J/m², or less if those elements reacted in turn"]}, "run_times": ["structure search with the learned potential PET-MAD (144 atoms): 530 s on 16 vCPUs (AMD EPYC).", "r²SCAN relaxation in our DFT code (144 atoms): 338 s on 16 vCPUs (Intel Xeon).", "r²SCAN single point in our DFT code (144 atoms): 2,207 s on 16 vCPUs (Intel Xeon)."]}